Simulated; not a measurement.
{"step": "Hf(MeCp)2(NH2)* → Hf(MeCp)(NH2)* + (MeCp)*", "abbreviations": {"MeCp": "methylcyclopentadienyl, C6H7"}, "face": "HfN(100)", "about": "Part of a network of reactions for the thermal atomic layer deposition of HfN on itself. The slab was cut from the crystal at rev-vdW-DF2's lattice (a = 4.529 Å), and is 6.9 Å thick, with its lowest 50% of atoms held and Hf and N outermost. In rev-vdW-DF2 it had the lowest surface energy of 6 endings with the film's own formula, of 6 low-index faces that aren't polar, each in its smallest cell. In rev-vdW-DF2's tests of this slab with Cl, CO and an adatom, a finer k-mesh than the energies' moved an energy of adsorption by up to 0.02 eV (1.1%), a wider cell (where the site was the same) by 0.01 eV (0.6%), and more held layers by 0.07 eV (3.0%), where the percentages are of those energies' mean size. Its low work function can bring the program's warning of density in the vacuum, but 7.5 Å more vacuum moved the energies of NH₃, NH₂ and Br by at most 0.001 eV (0.1% of their binding). Vibrations are taken on a rigid slab, so by the reduced mass the stretch of a bond to one of its N, other than H's, can be a quarter or more too low.", "method": "Plane-wave PAW DFT in our DFT code. rev-vdW-DF2 made the structures and vibrations, from starts that learned potentials proposed, and r²SCAN+rVV10, optB88-vdW and RPBE are single points on those structures. optB88-vdW is close kin to rev-vdW-DF2, so their agreement shows little, and RPBE has no dispersion, so it binds large fragments too weakly. A star marks what is adsorbed. Each fragment is alone in its cell on a clean face, where a film that grows is crowded and rough. Energies are electronic, with no zero-point energy unless they say so. The slab is Hf60N60, with its lowest 60 atoms held, in a cell of 1.54 nm² by 27.5 Å, with a dipole correction. Its k-mesh is 2×2 shifted for structures and 3×3 shifted for energies, which are extrapolated from a Gaussian smearing of 0.2 eV. Each energy had a search for lower electronic states. rev-vdW-DF2's also tested for a magnet, and the other methods have spin only where it found one. Wavenumbers are with the slab held still, so by the reduced mass the stretch of a bond to one of its atoms is too low, by up to about half where that atom is much the lighter. Reactants and products are each at their lowest found, and apart, from runs that aren't among those timed here. Atoms count as bonded within 1.22 times the sum of their covalent radii plus 0.1 Å, and hollows of different stacking aren't told apart.", "search": "The learned potential PET-MAD began 32 scans, and refined the lowest, which it also tried at 24 other places. Another learned potential climbed from 32 copies of the lowest tops. DFT tried 5 of the lowest paths, and a lower one may exist. Moves between sites and conformers are taken to be faster than the step. One calculator jumped between all these structures, which is the likely cause of any warning on its trajectory's energy.", "known_errors": ["Against 15 barriers of small molecules on Ru, Rh, Ir and NiAl, derived from measurements (three are those of functionals that match molecular beams, one of them RPBE), the mean absolute error was 0.41 eV (46% of the mean size) in rev-vdW-DF2, 0.50 (55%) in r²SCAN+rVV10, 0.35 (39%) in optB88-vdW and 0.16 (18%) in RPBE. On average rev-vdW-DF2 put the 7 from the gas 0.56 eV (77%) too low, the 5 splittings on the surface 0.29 eV (31%) too low and the 3 recombinations 0.28 eV (22%) too high. In rev-vdW-DF2, 29 differences between them of over 0.2 eV (0.87 on average) were 58% off, and 86% had the right sign. So rev-vdW-DF2 missed our pass mark (0.2 eV and 25%, with differences under 50% off and 85% right in sign). RPBE met it. Trends between faces are barely tested. No measured case had a halogen, a precursor or a large ligand, or was on Mo or a silicide.", "In all 26 whole reactions that were checked against tabulated enthalpies (of metal halides, carbonyls and RuO₄), all four methods put the way from the gaseous precursor to the film too far uphill, by a mean 1.6 to 1.9 eV a molecule (47% to 57% of the mean size). Their spread doesn't show this error, and how it's shared among the steps is unknown.", "A random 162 steps were searched again on PET-MAD alone, about three times as hard and from another seed. In rev-vdW-DF2 its top was over 0.1 eV lower (about 14% of a typical barrier) in 24, and that much higher in 11. Only 10 of the lower ones were converged saddles that lead to the products, and those were at most 0.5 eV lower.", "As a test of the program alone, VASP made r²SCAN+rVV10 single points on the same structures for 1099 steps of smaller fragments without spin. Its barriers differed from our DFT code's by a mean 0.004 eV (0.6% of their mean size), and by at most 0.03."], "outcome": "On the lowest proposed path DFT couldn't converge this step's saddle, so the barrier is only an estimate, which may be too high or too low. The top is no stationary point: DFT relaxed it with its reacting coordinates held where PET-MAD's path was highest, and with springs on any other bond within the adsorbate that was about to part. ", "reaction_energy_eV": {"r²SCAN+rVV10": -0.58, "optB88-vdW": -0.57, "RPBE": -0.74, "signs": "agree"}, "in_rev-vdW-DF2": {"apart": {"Hf(MeCp)2(NH2)*": "Hf to 4 Hf and 1 N; C to 1 Hf (×2); H to 1 Hf (×2); N to 1 Hf", "Hf(MeCp)(NH2)*": "Hf to 4 Hf and 1 N; C to 1 Hf; N to 1 Hf", "(MeCp)*": "C to 1 Hf (×2)"}, "at_the_top": {"bonds_to_the_slab_Å": {"Hf1–N(s)": [2.12], "Hf1–Hf(s)": [3.12, 3.13, 3.16, 3.16], "C11–Hf(s)": [2.67], "C20–Hf(s)": [2.51], "N28–Hf(s)": [2.28]}, "own_bonds_Å": {"Hf1–C6": 2.54, "C2–C6": 1.5, "Hf1–C7": 2.56, "C6–C7": 1.42, "Hf1–C9": 2.45, "C7–C9": 1.42, "Hf1–C11": 2.37, "C9–C11": 1.45, "Hf1–C13": 2.41, "C6–C13": 1.43, "C11–C13": 1.46, "C15–C19": 1.5, "C19–C20": 1.44, "C20–C22": 1.44, "C22–C24": 1.41, "Hf1–H25": 2.31, "C19–C26": 1.4, "C24–C26": 1.42, "Hf1–N28": 2.22}, "bader_charge_e": -0.76, "bader_charges_e": {"Hf1": 1.45, "C2": 0.04, "C6": -0.11, "C7": -0.14, "C9": -0.19, "C11": -0.35, "C13": -0.2, "C15": 0.03, "C19": -0.06, "C20": -0.27, "C22": -0.13, "C24": -0.12, "C26": -0.09, "N28": -1.32}, "work_function_eV": {"clean": 2.87, "with_it": 2.96}, "d_band_centre_of_the_bonded_atoms_when_clean_eV": 1.44, "largest_move_of_a_slab_atom_Å": 0.17, "wavenumbers_cm-1": "42 48 56 68 81 83 94 101 111 120 126 130 155 169 212 237 260 294 309 332 336 348 366 448 531 579 593 595 599 623 628 637 660 665 685 698 728 749 753 785 830 854 891 903 914 948 949 978 989 992 999 1017 1024 1034 1042 1184 1191 1201 1217 1288 1326 1336 1350 1358 1364 1364 1382 1415 1430 1437 1446 1463 1468 1477 2908 2925 2929 2959 2968 2972 2986 3007 3046 3084 3098 3105 3131 3134 3369 3454", "structure_Å": "Hf1 0.00 0.00 2.09; C2 -1.54 1.09 5.09; H3 -2.38 0.95 5.78; H4 -1.78 1.96 4.45; H5 -0.65 1.35 5.68; C6 -1.30 -0.14 4.26; C7 -0.22 -1.05 4.41; H8 0.55 -0.97 5.17; C9 -0.29 -2.04 3.40; H10 0.34 -2.92 3.31; C11 -1.48 -1.77 2.60; H12 -2.05 -2.56 2.09; C13 -2.09 -0.56 3.15; H14 -3.04 -0.15 2.86; C15 6.10 1.70 3.21; H16 6.34 1.63 4.28; H17 5.95 2.77 2.99; H18 6.98 1.36 2.65; C19 4.89 0.87 2.90; C20 4.90 -0.50 2.48; H21 5.79 -1.13 2.49; C22 3.56 -1.00 2.63; H23 3.26 -2.05 2.56; C24 2.75 0.06 3.09; H25 1.78 -0.07 3.57; C26 3.57 1.21 3.23; H27 3.27 2.18 3.63; N28 0.71 2.10 2.22; H29 -0.03 2.79 2.32; H30 1.47 2.34 2.86; Hf(s) -1.98 1.21 -0.06; Hf(s) 1.21 1.99 -0.01; Hf(s) -1.15 -1.98 -0.04; Hf(s) 2.06 -1.17 0.01; N(s) 0.05 0.02 -0.04; Hf(s) 5.09 -0.39 -0.02"}}, "notes": ["Whatever has over nine atoms other than H is in a wider cell than the rest. Each energy is taken against its own cell's clean slab."], "run_times": ["a search for a fragment's poses with the learned potential PET-MAD (150 atoms): 1,696 s on 16 vCPUs (AMD EPYC).", "a search for a step's saddles with the learned potential PET-MAD (150 atoms): 3,217 s on 16 vCPUs (AMD EPYC).", "a run of our DFT code that needed more memory, 7 runs (120 to 150 atoms): 345 to 2,889 s each on 16 vCPUs (AMD EPYC, Intel Xeon).", "rev-vdW-DF2 search for a saddle and its ends in our DFT code, with the learned potential PET-MAD choosing the steps (150 atoms): 11,018 s on 32 vCPUs (Intel Xeon).", "rev-vdW-DF2 relaxation of a slab in our DFT code (120 atoms): 125 s on 16 vCPUs (AMD EPYC).", "rev-vdW-DF2 single point on a slab in our DFT code, with a search for lower electronic states, 2 runs (120 to 150 atoms): 796 to 1,102 s each on 32 vCPUs (Intel Xeon).", "r²SCAN+rVV10 single point on a slab in our DFT code, with a search for lower electronic states, 2 runs (120 to 150 atoms): 615 to 994 s each on 16 vCPUs (AMD EPYC, Intel Xeon).", "optB88-vdW single point on a slab in our DFT code, with a search for lower electronic states, 2 runs (120 to 150 atoms): 323 to 416 s each on 16 vCPUs (Intel Xeon).", "RPBE single point on a slab in our DFT code, with a search for lower electronic states, 2 runs (120 to 150 atoms): 226 to 510 s each on 16 vCPUs (Intel Xeon).", "rev-vdW-DF2 single point on a slab in our DFT code, with a search for lower electronic states (120 atoms): 122 s on 16 vCPUs (AMD EPYC).", "searches for saddles and their ends with a learned potential, and not DFT (150 atoms): 41 s on one shared H100.", "rev-vdW-DF2 search for a saddle and its ends in our DFT code, with the learned potential PET-MAD choosing the steps (150 atoms): 3,089 s on 16 vCPUs (AMD EPYC).", "rev-vdW-DF2 force constants of an adsorbate by finite differences in our DFT code, 5 runs (150 atoms): 1,845 to 3,299 s each on 32 vCPUs (AMD EPYC, Intel Xeon)."]}